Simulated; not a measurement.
{"formula": "CuBSe2", "space_group": "I-42d", "property": "refractive index and optical absorption", "method": {"name": "r²SCAN by independent particles, moved to HSE06's gap, without excitons, local fields, phonons or spin–orbit coupling", "program": "dft", "known_error": "In our tests on 54 crystals with direct gaps over 1.2 eV, it missed the refractive index measured below the gap by 3% on average, while Abbe numbers were about a quarter too high, and absorption near the edge was often only half the measured."}, "notes": ["The onsets share the error of HSE06's gap. In our tests on 80 compounds of Cu or Ag, HSE06 missed the measured gap by 0.35 eV on average, and was usually too narrow.", "The remaining notes are on the crystal's structure and ground state.", "r²SCAN puts Cu's and Ag's filled d levels too high, so such a compound's gap is typically 0.6 to 1.1 eV too narrow, and can close."], "values": {"refractive_index_at_long_wavelengths": 2.84, "electronic_permittivity": 8.08, "refractive_index_at_589_nm": 3.07, "refractive_index_at_589_nm_by_polarisation": {"across c": 3.08, "along c": 3.06}, "birefringence_at_long_wavelengths": 0.022, "birefringence_at_589_nm": 0.017, "abbe_number": null, "onset_of_direct_absorption_at_1_per_μm_eV": 3.03, "onset_above_band_gap_eV": 0.64, "onset_of_direct_absorption_at_10_per_μm_eV": 3.42, "direct_absorption_at_589_nm_per_μm": 0, "efficiency_of_an_ideal_solar_cell_0.5_μm_thick_by_direct_absorption_percent": 3.3}, "structure": {"cell": {"a": 5.287, "c": 9.67}, "sites": [["Cu", "4a", 0, 0, 0], ["B", "4b", 0, 0, 0.5], ["Se", "8d", 0.2964, 0.25, 0.125]], "relaxed_in": "r²SCAN", "starting_structure": "a calculated one from the Materials Project"}, "ground_state": {"method": "r²SCAN", "program": "dft", "energy_above_hull_meV_per_atom": 42, "magnetic_order": "none"}, "notes_on_the_results": {"notes": ["Every transition is moved up by 0.68 eV, which makes the least direct gap 2.39 eV, as in HSE06. That is also its band gap.", "The transition across r²SCAN's least direct gap, at Γ, is forbidden or nearly so: its Kane energy 2|p|²/m is under 0.01 eV. The first transition at that point whose mean Kane energy is 1 eV or more lies 0.57 eV higher.", "Direct absorption that is under 1 per μm, but can still matter in a thick piece, begins at the least direct gap of 2.39 eV.", "The polarisations' onsets lie close together: their spread, from where one reaches 1 per μm to where all do, is 0.03 eV.", "Up to 9 eV, the mean ε₂, smoothed, has peaks of 12 at 4.0 eV, 12 at 4.6 eV, 10 at 7.8 eV and 10 at 8.4 eV.", "The mean index rises by 0.2119 from 656 to 486 nm, for an Abbe number of 9.8, which doesn't count, since the crystal absorbs at or near those wavelengths.", "Sunlight (AM1.5G) offers 7.6 mA/cm² above the band gap of 2.39 eV, of which a film 500 nm thick on a mirror, with no reflection at its front, absorbs 1.8. With only the radiative loss of a perfect absorber with that gap, a film's efficiency would be 3.3%."]}, "run_times": {"this_property": ["HSE06 single point with band energies (8 atoms, 75 k-points, bands at 2 k-points): 39 s on 16 vCPUs (AMD EPYC).", "r²SCAN single point with independent-particle optics, 2 runs (8 atoms, 128 k-points): 7 s (1 k-point for the optics, 13 empty bands) and 58 s (28 empty bands) on 4 vCPUs (AMD EPYC).", "Together these used 15 vCPU-minutes."]}}